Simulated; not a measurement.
{"formula": "SrAg2Al10", "space_group": "Fmmm", "property": "Bader charges", "method": {"name": "r²SCAN, with Bader's analysis of the density", "program": "our DFT code", "known_error": "In our tests on over 100 crystals, our DFT code's and VASP's mean charges of an element differed by 0.01 e in the median, and by about 0.3 e at most, in perchlorates, where our DFT code's match a calculation with all the electrons."}, "notes": ["Sites are numbered by element in the order of the structure's list, and are given only where an element's atoms differ by 0.05 e or more.", "A Bader charge is not an oxidation state: in a salt it's usually smaller, and in an alloy it also counts how the atoms share the space.", "Our own script averages the atoms' charges, and gives any maximum of the density on a bond between two like atoms of a non-metal or metalloid to those atoms.", "Electrons between the atoms, as in an electride, count as an atom's unless the density has a maximum there."], "values": {"mean_charges_e": {"Sr": 1.29, "Ag": -1.19, "Al": 0.11}, "charges_of_unlike_sites_e": {"Al1": -0.04, "Al2": 0.09, "Al3": 0.21}, "mean_basin_volumes_Å3": {"Sr": 18.6, "Ag": 22.6, "Al": 17.2}}, "structure": {"cell": {"a": 5.392, "b": 12.957, "c": 13.516}, "sites": [["Sr", "4a", 0, 0, 0], ["Ag", "8d", 0.25, 0, 0.25], ["Al", "8e", 0.25, 0.25, 0], ["Al", "16m", 0, 0.1131, 0.3858], ["Al", "16m", 0, 0.1803, 0.177]], "relaxed_in": "r²SCAN", "starting_structure": "a calculated one from the Alexandria database"}, "ground_state": {"method": "r²SCAN", "program": "our DFT code", "energy_above_hull_meV_per_atom": 63, "magnetic_order": "none"}, "run_times": {"this_property": ["Our DFT code, r²SCAN single point with Bader charges (13 atoms, 384 k-points): 15 s on 16 vCPUs (AMD EPYC)."]}}